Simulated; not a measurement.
{"formula": "BaMgAu2Ga2", "space_group": "P-3m1", "property": "plasma frequency and Fermi velocity", "method": {"name": "r²SCAN", "program": "The DFT code and BoltzTraP2 26.3.1", "known_error": "In our tests on 28 metals, its plasma frequencies missed the measured ones by 13% in the median and were mostly too high, most of all in the magnets Fe and FeSn, at 1.7 and 2.6 times the measured."}, "notes": ["BoltzTraP2 interpolated the bands from 415 irreducible k-points. The sums over the Fermi surface are at 300 K, without spin–orbit coupling. The plasma frequency is Drude's, unscreened. All electrons are taken to have one mean free path λ, which isn't calculated. Correlations that make electrons heavier are left out."], "structure": {"cell": {"a": 4.493, "c": 7.857}, "sites": [["Ba", "1a", 0, 0, 0], ["Mg", "1b", 0, 0, 0.5], ["Au", "2d", "1/3", "2/3", 0.3282], ["Ga", "2d", "1/3", "2/3", 0.6898]], "relaxed_in": "r²SCAN", "starting_structure": "a calculated one from the Alexandria database"}, "values": {"plasma_frequency_eV": 5.04, "rms_fermi_velocity_1e5_m_per_s": 7.73, "resistivity_times_mean_free_path_1e-16_ohm_m2": 16.4, "lowest_plasma_frequency_eV": 1.04, "highest_plasma_frequency_eV": 6.13, "resistivity_times_mean_free_path_along_best_axis_1e-16_ohm_m2": 11.2, "resistivity_times_mean_free_path_along_worst_axis_1e-16_ohm_m2": 222}, "ground_state": {"method": "r²SCAN", "program": "dft", "energy_above_hull_meV_per_atom": 0, "magnetic_order": "none"}, "notes_on_the_results": {"notes": ["The plasma frequency is 6.13 eV in the ab plane and 1.04 along c, with a root mean square of 5.04. On their own k-mesh, these sums have 0.37 states per eV and atom at the Fermi level.", "The resistivity times λ is 11.2 × 10⁻¹⁶ Ω m² in the ab plane and 222 along c, with a harmonic mean of 16.4."]}, "run_times": {"this_property": ["r²SCAN single point with band energies, 2 runs (6 atoms, 375 k-points): 14 s (bands at 76 k-points) and 20 s (bands at 202 k-points) on 4 vCPUs (AMD EPYC).", "r²SCAN single point with band energies, 3 runs (6 atoms, 375 k-points): from 8 s to 9 s (both of those: bands at 320 k-points) on 16 vCPUs (AMD EPYC), summing to 26 s.", "BoltzTraP2, band interpolation and Boltzmann transport, 3 runs (6 atoms, 5 bands): from 7 s (415 irreducible k-points) to 9 s (76 irreducible k-points) on 4 vCPUs (AMD EPYC), summing to 24 s.", "Together these used 11 vCPU-minutes."]}}